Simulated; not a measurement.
{"formula": "LaCoAsN", "space_group": "P4/nmm", "property": "band gap", "method": {"name": "HSE06, without phonons or spin–orbit coupling", "program": "dft", "known_error": "In our tests HSE06 left no gap in two magnets that are measured to have one of about 1 eV or more."}, "notes": ["The calculation keeps the crystal's symmetry, so it could miss a gap that needs orbitals or charges to order, or atoms to pair.", "The remaining notes are on the crystal's structure and ground state.", "r²SCAN can give a metal moments that are too large, or that the real one lacks, and can choose the wrong order."], "caution": "The crystal's structure or ground state is in some doubt; see the notes after the results.", "values": {"band_gap_eV": 0.0, "sizes_of_the_largest_moments_within_atomic_spheres_μB": {"Co": 0.81}}, "structure": {"origin_choice": 2, "cell": {"a": 3.882, "c": 8.372}, "sites": [["La", "2c", 0.25, 0.25, 0.3384], ["Co", "2a", 0.75, 0.25, 0], ["As", "2c", 0.25, 0.25, 0.8564], ["N", "2c", 0.25, 0.25, 0.6277]], "relaxed_in": "r²SCAN", "starting_structure": "a guess, made by putting other elements into another crystal's structure, and relaxing or resizing it with learned potentials"}, "ground_state": {"method": "r²SCAN", "program": "dft", "energy_above_hull_meV_per_atom": 0, "band_gap_eV": 0.0, "magnetic_order": "ferromagnetic", "kind_of_order_is_decided_in_this_method": false}, "notes_on_the_results": {"notes": ["Neither spin has a gap at the Fermi level in HSE06.", "The remaining notes are on the crystal's structure and ground state.", "The magnetic order is undecided, since the lowest states are too close to rank with confidence."]}, "run_times": {"this_property": ["HSE06 single point with band energies, 2 runs (8 atoms, 128 k-points, bands at 4 k-points, spin-polarised): 3.5 min each on 16 vCPUs (AMD EPYC).", "PBEsol+U single point, 2 runs (8 atoms, 18 k-points, spin-polarised): 7 to 9 s each on 4 vCPUs (AMD EPYC).", "PBEsol+U search for the lowest filling of the orbitals (8 atoms, 18 k-points, spin-polarised, light settings): 44 s on 4 vCPUs (AMD EPYC).", "Together these used 1.9 vCPU-hours."]}}